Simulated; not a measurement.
{"formula": "Ca2Ni3CuP4", "space_group": "P-4m2", "property": "optical response and colour of a metal", "method": {"name": "r²SCAN", "program": "dft", "known_error": "In our tests on 21 metals, its reflectance near 633 nm missed the measured one by 4 percentage points in the median, but by 19 to 28 in copper, TiN and AuAl₂, and in an earlier test by 38 in VN."}, "notes": ["The spectrum is that of independent particles, without local fields or spin–orbit coupling. The free electrons' damping isn't calculated, but taken as 0.1 eV. The transitions between bands are smeared by 0.1 eV, and their lifetimes, which would smooth peaks and dips, are left out.", "A reflectance is a flat surface's at normal incidence, and the colour is that of its mirror reflection in daylight. They and ε are means over polarisations. The film is free-standing and has that mean ε, and the sunlight is AM1.5G. The sphere is far smaller than the wavelength, and a value for a range is a mean over photon energy. The dip is the lowest clear local minimum from 390 to 750 nm, and its place is only rough.", "The lowest plasmon is taken as the first energy at which ε₁ rises through zero with an ε₂ under 2, or under 5 if that zero is sharp. The strongest peak of energy loss can lie far higher. Over 8 eV ε₁ often grazes zero, so the plasmon can be many eV wide, and another zero could have counted. Its energy hasn't been tested against measurement."], "values": {"unscreened_plasma_energy_of_free_electrons_eV": 4.08, "least_unscreened_plasma_energy_over_polarisations_eV": 2.97, "polarisation_of_plasmon_and_onset": "across c", "lowest_plasmon_eV": 17.87, "interband_onset_eV": null, "reflectance_percent": {"450 nm": 26, "550 nm": 43, "633 nm": 55, "650 nm": 56}, "permittivity_at_633_nm": {"ε1": -4.9, "ε2": 10}, "dip_in_reflectance": {"wavelength_nm": 450, "reflectance_percent": 26}, "interband_ε2": {"0.5 eV": 55, "0.75 eV": 40, "1 eV": 36, "1.25 eV": 22, "1.5 eV": 13, "2 eV": 9.4, "3 eV": 7.3, "5 eV": 9.0}, "plasmonic_quality_−ε1/ε2_at_633_nm": 0.49, "colour_CIELAB": {"L*": 72, "a*": 7, "b*": 22, "C*": 23}, "sunlight_absorbed_by_an_opaque_piece_percent": 43, "daylight_through_a_10_nm_film_percent": 50, "width_of_hyperbolic_range_eV": 0.0, "absorption_of_a_small_sphere_in_water_um2_per_um3": {"400 to 700 nm": 25, "700 to 1350 nm": 6.9}, "mean_interband_ε2_from_800_to_2500_nm": 32}, "structure": {"cell": {"a": 3.963, "c": 9.303}, "sites": [["Ca", "2g", 0, 0.5, 0.2537], ["Ni", "1a", 0, 0, 0], ["Ni", "2g", 0, 0.5, 0.6165], ["Cu", "1b", 0.5, 0.5, 0], ["P", "1c", 0.5, 0.5, 0.5], ["P", "1d", 0, 0, 0.5], ["P", "2g", 0, 0.5, 0.862]], "relaxed_in": "r²SCAN", "starting_structure": "a calculated one from the Alexandria database"}, "ground_state": {"method": "r²SCAN", "program": "dft", "energy_above_hull_meV_per_atom": 33, "magnetic_order": "none"}, "notes_on_the_results": {"notes": ["The free electrons' plasma energy is 4.08 eV (4.5 across c and 3.0 along c). The plasmon is given for light polarised across c, where the crystal conducts best. That polarisation's ε₁ first rises through zero at 2.52 eV, but with an ε₂ of 6.3 that is too damped to count as a plasmon. The lowest zero that is sharp, or has little loss, is the plasmon at 17.87 eV.", "Up to 8 eV, the mean ε₂ of the transitions between bands has a local peak of 9.8 at 3.4 eV. For light polarised across c, the ε₂ of the transitions between bands is already over 1 at 0.3 eV, the lowest energy that is looked at, so no onset is given. A clear window, in which it stays under 1 just above the plasmon, is looked for only where the plasmon lies under 5 eV.", "Between 0.5 and 5 eV, a small sphere of it in water absorbs with its most prominent peak at 2.24 eV, where its cross-section for each volume is 34 μm² per μm³ and ε is −1.6 + 5.2i for the polarisation that absorbs most. By 5 eV that cross-section has risen further, to 43. The sphere's plasmon needs ε₁ near −3.5 and a small ε₂.", "From 5.87 eV to 6.78 eV, ε₁ is negative for one polarisation and positive for another, and that is the widest of several such stretches. But to count as hyperbolic it has to be larger in size than ε₂ in both, and no such range is 0.05 eV wide. Within that stretch it comes nearest at 6.28 eV, where ε is −0.77 + 6.8i across c and 0.91 + 5.3i along c."]}, "run_times": {"this_property": ["r²SCAN single point with independent-particle optics (10 atoms, 384 k-points, 192-point k-mesh for the optics, 129 bands, k·p interpolation between the k-points): 77 s on 4 vCPUs (AMD EPYC)."]}}